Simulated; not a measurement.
{"case": "As in place of Si at the interface of TiC(111) on 4H-SiC(0001)", "method": "The results below are calculated by density functional theory, and not measured. Each follows the name of its functional. The learned potential PET-MAD relaxed 81 starting structures. From its lowest and displacements of the best, r²SCAN in our DFT code (PAW, 500 eV, Gaussian smearing of 0.1 eV) relaxed 13 to 0.02 eV/Å on a shifted 4×4 k-mesh, and gave the listed sites' values on 8×8. The slab has a dipole correction. Its two ends are held, at the distance that PET-MAD's relaxation or else the clean cell gave, unless r²SCAN's stress across it was over 0.3 GPa and so reset that. HSE06, also in our DFT code, ran on the whole cell at r²SCAN's structures. Its value is its difference from r²SCAN on 5×5, added to r²SCAN's. Taking that on 4×4 instead moves the energies and shifts that are given by up to 0.02 eV. For 3 of HSE06's sites our DFT code warned that a state with a gap or unpaired electrons might lie lower, which wasn't pursued. Band edges are the bulk crystal's in the same functional, placed in the cell by the potential at its atoms. For the lower density, only each region's lowest site, and any undistorted rival of a distorted one, were relaxed again by r²SCAN in a wider cell, with spin where they had it and values on 3×3. The meshes leave a change of under about 0.03 eV between the densities unresolved. A site has spin only where a moment is given. Nothing has spin–orbit coupling.", "check_against_measurements": "Too few measurements were found to check this method on compounds: r²SCAN missed 5 measured shifts of the barrier, all but one by hydrogen at an unknown density, by 0.06 eV (root mean square), against 0.14 eV for guessing no change. At contacts on Si and Ge the same method failed its checks of both segregation energies and shifts. No measurement tested a segregation or partition energy at a contact on a compound, which site is lowest, the barriers themselves, or any value in HSE06 or at the lower density.", "numerical_checks": "In 24 cases at contacts, r²SCAN single points in VASP came within 0.08 eV of our DFT code's for one segregation energy each and any shift, and a finer k-mesh moved those by up to 0.04 eV. A longer search found no lower site for that energy but for a form of Se in Si that only a dense sheet can take. A slab thinner by a fifth moved four dopants' energies at one contact by up to 0.07 eV from the semiconductor's interior and 0.13 eV from the metal's.", "limits": "This is one ordered interface at 0 K, with one dopant atom in each cell. It has no steps, dislocations, vacancies, clusters or second phases, which can dominate a real sample, and nothing tests whether so much of the dopant would dissolve.", "interface": "Calculated figures here are r²SCAN's, unless another method is named. TiC (rock salt, space group Fm-3m, with a = 4.33 Å before straining) is laid with its (111) face on 4H-SiC(0001), and its [−1 0 1] direction along the semiconductor's [1 1 −2 0]. The semiconductor has r²SCAN's own lattice, and the contact is strained to fit it, by +0.6% both along that direction and across it. That leaves it under a mean tension of 2.2 GPa, which a relaxed film lacks. That stress lowers a dopant's energy inside the contact by about 0.07 eV for each 5 Å³ that it adds, and does the opposite for one that shrinks the crystal. This orientation was picked because it fits a small cell, and needn't be the one in which a real film grows. The 4H-SiC ends in a plane of 4 Si. The next plane has 4 Ti, and the one over it 4 C. The bonds from the semiconductor to the contact, up to 1.2 times the sum of the covalent radii, are 12 Si–Ti of 2.71 Å and 4 C–Ti of 2.68 Å. The slab has 23 Å of the semiconductor under 16 Å of the contact. The contact's far face is held on the strained crystal's sites, and is bare. Hydrogen closes every bond of the semiconductor's far face. A thick or doped crystal would screen the semiconductor's polarisation, but this slab doesn't, so an electron's energy falls by 0.025 eV for each Å of depth. The learned potential PET-MAD searched over where the contact begins and how the two lie, and r²SCAN relaxed 3 of its lowest structures. The lowest of those was taken, with chemical potentials in the middle of their range. Short anneals with that potential then found no lower arrangement of the same atoms. The search may have missed a lower structure, and kept only abrupt ones, so any mixing or further reaction of the two crystals is left out. The structure wasn't compared with a measured one.", "definitions": "The segregation energy is that of the cell with As on the lowest site found at the interface, less that with it on the lowest found in one side's interior, both in place of Si. It is negative where the dopant prefers the interface, which reaches from about 3.7 Å under the boundary to 4.1 Å over it. The boundary is the height at which 4H-SiC, below, meets TiC. The energies in sites count from that lowest site at the interface. Every cell is neutral and has one dopant, so in an interior too the dopants form a sheet. Its carriers can pass to the other side, 1 to 2 nm away, so that reference isn't a bulk crystal's at a set Fermi level. The shift is the doped cell's barrier for electrons less the clean cell's, from the electrostatic potential at the deep atoms of each side, so that it includes any band bending in the first 1 to 2 nm. The barrier for holes changes by as much the other way. A barrier lies between the Fermi level and a band edge of bulk 4H-SiC, and is negative where the Fermi level is in that band. As was also tried in place of Ti, with DFT only where the potential put that near the lowest. Sites that replace different atoms are compared at the chemical potentials that the crystals SiC and TiC set. It wasn't tried in place of C or as an interstitial, where it may lie lower.", "warnings": ["Some of these results are doubtful; see the notes after them."], "dopant_density_in_1e14_per_cm2": 3.05, "segregation_energy_eV": {"from the interior of 4H-SiC": {"r2SCAN": -2.11, "HSE06": -2.1}}, "electron_barrier_shift_eV": {"r2SCAN": -0.23, "HSE06": -0.28}, "lowest_site_at_the_interface": {"relaxed_in": "r2SCAN", "place": "the first atomic layer of 4H-SiC", "sort": "in place of Si", "height_over_the_boundary_A": -1.0, "neighbours": "3 C at 1.97 Å and 3 Ti at 2.73 Å", "replaces_atom": 48}, "barriers_eV": {"r2SCAN": {"clean": {"for electrons": 1.07, "for holes": 1.53}, "doped": {"for electrons": 0.84, "for holes": 1.76}}, "HSE06": {"clean": {"for electrons": 1.27, "for holes": 1.87}, "doped": {"for electrons": 0.99, "for holes": 2.15}}}, "at_a_lower_density_in_r2SCAN": {"dopant_density_in_1e14_per_cm2": 0.76, "segregation_energy_eV": {"from the interior of 4H-SiC": -1.75}, "electron_barrier_shift_eV": -0.02, "neighbours_at_the_interface": "3 C at 1.96 Å and 3 Ti at 2.71 Å"}, "sites": [{"relaxed_in": "r2SCAN", "place": "the interior of 4H-SiC", "sort": "in place of Si", "height_over_the_boundary_A": -13.6, "neighbours": "4 C at 1.93 to 1.95 Å", "replaces_atom": 38, "counts_as_the_interface": false, "energy_eV": {"r2SCAN": 2.12}, "raises_the_upper_ends_levels_against_the_lowers_by_eV": {"r2SCAN": 0.73}}, {"relaxed_in": "r2SCAN", "place": "the interior of 4H-SiC", "sort": "in place of Si", "height_over_the_boundary_A": -11.1, "neighbours": "4 C at 1.93 to 1.94 Å", "replaces_atom": 40, "counts_as_the_interface": false, "energy_eV": {"r2SCAN": 2.11, "HSE06": 2.1}, "raises_the_upper_ends_levels_against_the_lowers_by_eV": {"r2SCAN": 0.76}}, {"relaxed_in": "r2SCAN", "place": "the fifth atomic layer of 4H-SiC", "sort": "in place of Si", "height_over_the_boundary_A": -6.1, "neighbours": "4 C at 1.93 to 1.94 Å", "replaces_atom": 44, "counts_as_the_interface": false, "energy_eV": {"r2SCAN": 1.79}, "raises_the_upper_ends_levels_against_the_lowers_by_eV": {"r2SCAN": 0.72}}, {"relaxed_in": "r2SCAN", "place": "the third atomic layer of 4H-SiC", "sort": "in place of Si", "height_over_the_boundary_A": -3.5, "neighbours": "4 C at 1.89 to 1.94 Å", "replaces_atom": 46, "counts_as_the_interface": true, "energy_eV": {"r2SCAN": 1.36, "HSE06": 1.29}, "electron_barrier_shift_eV": {"r2SCAN": -0.76, "HSE06": -0.96}}, {"relaxed_in": "r2SCAN", "place": "the first atomic layer of 4H-SiC", "sort": "in place of Si", "height_over_the_boundary_A": -1.0, "neighbours": "3 C at 1.97 Å and 3 Ti at 2.73 Å", "replaces_atom": 48, "counts_as_the_interface": true, "energy_eV": {"r2SCAN": 0.0, "HSE06": 0.0}, "electron_barrier_shift_eV": {"r2SCAN": -0.23, "HSE06": -0.28}}], "change_in_an_electrons_potential_energy": {"about": "In r²SCAN, with the dopant on that lowest site: the median over the other atoms in slices of 4 Å, against the deep atoms of 4H-SiC.", "height_over_the_boundary_A": [-24, -22, -18, -14, -10, -6, -2, 2, 6, 10, 14, 17], "eV": [0.0, 0.0, 0.0, 0.0, 0.0, 0.0, 0.03, 0.17, 0.22, 0.24, 0.23, 0.22]}, "structures": {"about": "Cartesian positions in Å, both relaxed in r²SCAN. The doped one has the lowest site at the interface, and began from PET-MAD's relaxed structure. Atoms count from 1.", "cell": [[6.1552, 0.0, 0.0], [-3.0776, 5.3306, 0.0], [0.0, 0.0, 55.4776]], "boundary_z": 31.88, "held_atoms": [1, 2, 9, 10, 17, 18, 25, 26, 33, 34, 35, 36, 118, 119, 125, 126, 132, 133, 139, 140], "clean": ["C -0.002 3.590 7.600", "Si 1.537 4.479 8.190", "C 1.535 4.480 10.076", "Si -0.004 0.038 10.712", "C -0.007 0.039 12.604", "Si 1.532 4.482 13.233", "C 1.530 4.483 15.118", "Si -0.009 3.595 15.754", "C 1.537 0.925 7.600", "Si 3.076 1.813 8.190", "C 3.074 1.815 10.076", "Si -1.543 2.703 10.712", "C -1.545 2.705 12.604", "Si 3.071 1.816 13.233", "C 3.069 1.817 15.118", "Si 1.530 0.929 15.754", "C 3.076 3.590 7.600", "Si -1.540 4.479 8.190", "C -1.543 4.480 10.076", "Si 3.073 0.038 10.712", "C 3.071 0.039 12.604", "Si -1.546 4.482 13.233", "C -1.548 4.483 15.118", "Si 3.068 3.595 15.754", "C 4.615 0.925 7.600", "Si -0.002 1.813 8.190", "C -0.004 1.815 10.076", "Si 1.535 2.703 10.712", "C 1.532 2.704 12.604", "Si -0.007 1.816 13.233", "C -0.009 1.817 15.118", "Si 4.607 0.929 15.754", "H -0.002 3.590 6.500", "H 1.537 0.925 6.500", "H 3.076 3.590 6.500", "H 4.615 0.925 6.500", "C -0.011 3.596 17.646", "Si 1.527 4.484 18.274", "C 1.525 4.486 20.159", "Si -0.014 0.044 20.794", "C -0.017 0.045 22.686", "Si 1.522 4.487 23.314", "C 1.520 4.489 25.199", "Si -0.019 3.600 25.834", "C -0.022 3.602 27.727", "Si 1.516 4.491 28.352", "C 1.513 4.492 30.229", "Si -0.026 0.050 30.871", "C 4.605 0.930 17.646", "Si -0.012 1.819 18.274", "C -0.014 1.820 20.159", "Si 1.524 2.709 20.794", "C 1.522 2.710 22.686", "Si -0.017 1.822 23.314", "C -0.019 1.823 25.199", "Si 4.597 0.935 25.834", "C 4.594 0.937 27.727", "Si -0.022 1.825 28.352", "C -0.026 1.827 30.229", "Si 1.513 2.716 30.870", "Ti 1.511 4.494 32.909", "C 3.049 3.606 34.034", "Ti 3.048 0.053 35.343", "C 1.510 4.494 36.546", "Ti 1.509 0.941 37.797", "Ti -0.028 1.828 32.909", "C 1.510 0.940 34.034", "Ti -1.568 2.718 35.343", "C -0.029 1.829 36.546", "Ti 3.048 3.606 37.797", "C 3.066 3.596 17.646", "Si -1.551 4.484 18.274", "C -1.553 4.486 20.159", "Si 3.063 0.044 20.794", "C 3.061 0.045 22.686", "Si -1.556 4.487 23.314", "C -1.558 4.489 25.199", "Si 3.058 3.600 25.834", "C 3.056 3.602 27.727", "Si -1.561 4.491 28.352", "C -1.564 4.492 30.229", "Si 3.052 0.051 30.871", "C 1.527 0.930 17.646", "Si 3.066 1.819 18.274", "C 3.064 1.820 20.159", "Si -1.553 2.709 20.794", "C -1.556 2.710 22.686", "Si 3.061 1.822 23.314", "C 3.058 1.823 25.199", "Si 1.519 0.935 25.834", "C 1.517 0.937 27.727", "Si 3.055 1.825 28.352", "C 3.052 1.827 30.229", "Si -1.565 2.716 30.870", "Ti -1.567 4.494 32.909", "C -0.029 3.606 34.034", "Ti -0.030 0.053 35.343", "C -1.568 4.494 36.546", "Ti 4.587 0.941 37.797", "Ti 3.050 1.828 32.909", "C 4.588 0.940 34.034", "Ti 1.509 2.718 35.343", "C 3.049 1.829 36.546", "Ti -0.030 3.606 37.797", "C 1.513 2.716 39.039", "Ti -1.564 4.492 40.267", "C 3.052 0.050 39.039", "Ti -0.025 1.827 40.267", "C -1.565 2.716 39.039", "Ti 1.514 4.492 40.267", "C -0.026 0.051 39.038", "Ti 3.053 1.827 40.267", "C -0.021 3.601 41.528", "Ti -0.016 0.044 42.747", "C -1.553 4.486 44.020", "Ti 4.611 0.927 45.234", "C -0.009 0.040 46.515", "Ti 3.076 1.813 47.732", "C 4.615 0.924 48.978", "C 1.518 0.936 41.528", "Ti -1.554 2.710 42.747", "C -0.014 1.820 44.020", "Ti 3.073 3.592 45.234", "C -1.547 2.706 46.515", "Ti 1.538 4.478 47.732", "C 3.077 3.590 48.978", "C 3.057 3.601 41.528", "Ti 3.062 0.044 42.747", "C 1.525 4.486 44.020", "Ti 1.534 0.927 45.234", "C 3.069 0.040 46.515", "Ti -0.001 1.813 47.732", "C 1.538 0.924 48.978", "C 4.596 0.936 41.528", "Ti 1.523 2.710 42.747", "C 3.064 1.820 44.020", "Ti -0.005 3.592 45.234", "C 1.530 2.706 46.515", "Ti -1.540 4.478 47.732", "C -0.001 3.590 48.978"], "doped": ["C -0.002 3.590 7.461", "Si 1.537 4.479 8.051", "C 1.534 4.480 9.936", "Si -0.005 0.038 10.572", "C -0.007 0.040 12.463", "Si 1.531 4.482 13.091", "C 1.529 4.483 14.977", "Si -0.010 3.595 15.612", "C 1.537 0.925 7.461", "Si 3.076 1.813 8.051", "C 3.073 1.815 9.936", "Si -1.544 2.704 10.572", "C -1.546 2.705 12.463", "Si 3.070 1.817 13.091", "C 3.068 1.818 14.977", "Si 1.528 0.930 15.612", "C 3.076 3.590 7.461", "Si -1.540 4.479 8.051", "C -1.543 4.480 9.936", "Si 3.073 0.038 10.572", "C 3.070 0.040 12.463", "Si -1.546 4.482 13.091", "C -1.549 4.483 14.977", "Si 3.067 3.595 15.612", "C 4.615 0.925 7.461", "Si -0.002 1.813 8.051", "C -0.004 1.815 9.936", "Si 1.534 2.704 10.572", "C 1.531 2.705 12.463", "Si -0.008 1.817 13.091", "C -0.010 1.818 14.977", "Si 4.606 0.930 15.612", "H -0.002 3.590 6.361", "H 1.537 0.925 6.361", "H 3.076 3.590 6.361", "H 4.615 0.925 6.361", "C -0.013 3.596 17.503", "Si 1.526 4.485 18.131", "C 1.523 4.486 20.017", "Si -0.016 0.044 20.651", "C -0.019 0.046 22.543", "Si 1.520 4.488 23.171", "C 1.518 4.489 25.057", "Si -0.022 3.601 25.689", "C -0.024 3.602 27.584", "Si 1.515 4.492 28.202", "C 1.484 4.476 30.073", "As -0.027 0.051 30.854", "C 4.604 0.931 17.503", "Si -0.013 1.820 18.131", "C -0.016 1.821 20.016", "Si 1.523 2.710 20.651", "C 1.520 2.711 22.543", "Si -0.019 1.823 23.171", "C -0.021 1.824 25.057", "Si 4.593 0.937 25.692", "C 4.590 0.938 27.585", "Si -0.024 1.825 28.202", "C -0.027 1.860 30.073", "Si 1.517 2.713 30.796", "Ti 1.496 4.488 32.918", "C 3.048 3.606 34.016", "Ti 3.047 0.056 35.332", "C 1.510 4.495 36.538", "Ti 1.508 0.942 37.786", "Ti -0.030 1.844 32.918", "C 1.509 0.941 34.016", "Ti -1.572 2.717 35.333", "C -0.029 1.829 36.538", "Ti 3.047 3.607 37.786", "C 3.065 3.596 17.503", "Si -1.552 4.485 18.131", "C -1.555 4.486 20.016", "Si 3.061 0.044 20.651", "C 3.059 0.045 22.543", "Si -1.558 4.488 23.171", "C -1.560 4.489 25.057", "Si 3.056 3.599 25.692", "C 3.054 3.600 27.585", "Si -1.564 4.492 28.202", "C -1.537 4.476 30.074", "Si 3.051 0.057 30.796", "C 1.526 0.931 17.503", "Si 3.064 1.820 18.131", "C 3.062 1.821 20.017", "Si -1.555 2.710 20.651", "C -1.557 2.711 22.543", "Si 3.059 1.823 23.170", "C 3.056 1.824 25.055", "Si 1.519 0.937 25.692", "C 1.517 0.938 27.585", "Si 3.053 1.826 28.232", "C 3.051 1.827 30.108", "Si -1.571 2.713 30.796", "Ti -1.556 4.487 32.918", "C -0.030 3.606 34.028", "Ti -0.031 0.053 35.332", "C -1.568 4.495 36.538", "Ti 4.586 0.942 37.786", "Ti 3.048 1.830 32.888", "C 4.587 0.941 34.016", "Ti 1.510 2.717 35.332", "C 3.048 1.829 36.537", "Ti -0.031 3.607 37.786", "C 1.512 2.716 39.033", "Ti -1.564 4.492 40.258", "C 3.051 0.051 39.033", "Ti -0.025 1.827 40.258", "C -1.566 2.716 39.033", "Ti 1.513 4.492 40.259", "C -0.027 0.051 39.033", "Ti 3.052 1.827 40.258", "C -0.021 3.602 41.525", "Ti -0.016 0.045 42.742", "C -1.553 4.486 44.018", "Ti 4.611 0.927 45.232", "C -0.009 0.040 46.513", "Ti 3.076 1.813 47.732", "C 4.615 0.925 48.978", "C 1.518 0.936 41.525", "Ti -1.555 2.710 42.742", "C -0.014 1.821 44.018", "Ti 3.072 3.592 45.232", "C -1.547 2.706 46.513", "Ti 1.538 4.478 47.732", "C 3.077 3.590 48.978", "C 3.056 3.602 41.525", "Ti 3.062 0.045 42.741", "C 1.525 4.486 44.018", "Ti 1.534 0.927 45.232", "C 3.069 0.040 46.513", "Ti -0.001 1.813 47.732", "C 1.538 0.925 48.978", "C 4.595 0.936 41.525", "Ti 1.523 2.710 42.741", "C 3.063 1.821 44.018", "Ti -0.005 3.592 45.232", "C 1.530 2.706 46.513", "Ti -1.540 4.478 47.732", "C -0.001 3.590 48.978"]}, "notes_on_the_results": {"warnings": ["The clean cell has a built-in field, so its band edges are followed to the boundary, and in r²SCAN its barriers change by 0.02 eV for each Å by which that is placed differently.", "In r²SCAN a site about halfway to the interior of 4H-SiC differs from the like site there by −0.33 eV, so that reference depends on its depth or its neighbours.", "In r²SCAN the segregation energy from 4H-SiC changes by +0.36 eV at the lower density, so the main value isn't a lone dopant's."]}, "run_times": ["r²SCAN relaxation in our DFT code, 18 runs (140 atoms): 122 to 443 s each on 16 vCPUs (AMD EPYC, Intel Xeon).", "search of the dopant's sites with the learned potential PET-MAD (140 atoms): 185 s on 16 vCPUs (Intel Xeon).", "r²SCAN single point in our DFT code, 18 runs (140 atoms): 111 to 776 s each on 16 vCPUs (AMD EPYC).", "HSE06 single point in our DFT code, 8 runs (140 atoms): 236 to 545 s each on 32 vCPUs (AMD EPYC).", "r²SCAN relaxation in our DFT code, 3 runs (560 atoms): 192 to 867 s each on 32 vCPUs (AMD EPYC).", "r²SCAN single point in our DFT code, 3 runs (560 atoms): 202 to 956 s each on 32 vCPUs (AMD EPYC).", "r²SCAN band edges of a bulk crystal in our DFT code, 2 runs (8 atoms): 7 s each on 16 vCPUs (AMD EPYC).", "HSE06 band edges of a bulk crystal in our DFT code (8 atoms): 13 s on 16 vCPUs (AMD EPYC)."]}